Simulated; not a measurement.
{"formula": "BeZnGe2As4", "space_group": "I-4", "property": "point defect", "of": {"defect": "Li on Be's site"}, "method": {"name": "r²SCAN supercell at one k-point, searched from several starting structures in PBEsol, corrected for its size, and set against HSE06's band edges", "program": "VASP 6.6.1, with our DFT code for the band edges and the permittivity, and pydefect 0.10.1 for the correction", "known_error": "Twenty-four acceptors' levels were 0.26 eV from measured ones on average, and mostly too deep; formation energies were 0.5 eV off for Schottky and Frenkel pairs, nearly all in halides, and a like calculation of neutral oxygen vacancies was 0.8 eV off."}, "notes": ["Charges from +1 to −1 were calculated, in a supercell of 48 atoms whose images lie 10.3 Å apart. There, at one mean-value k-point, away from Γ, VASP relaxed eight defect structures with PBEsol, and then, with r²SCAN, the best at each charge that the defect held. A relaxation stops, often at its first step in the second functional, once it is predicted to gain under 4 meV more in the first or 8 meV in the second, and that gain is counted. One that runs out of steps may have up to 50 meV left. The size correction (after Kumagai and Oba) uses a static permittivity of 13.4 to 13.7 by axis.", "Only the nearest neighbours are listed, so longer bonds may be left out."], "structure": {"cell": {"a": 5.53, "c": 11.049}, "sites": [["Be", "2a", 0, 0, 0], ["Zn", "2c", 0, 0.5, 0.25], ["Ge", "2b", 0, 0, 0.5], ["Ge", "2d", 0, 0.5, 0.75], ["As", "8g", 0.2363, 0.2369, 0.12]], "relaxed_in": "r²SCAN", "starting_structure": "a calculated one from the Open Quantum Materials Database"}, "values": {"host_band_gap_eV": 1.3, "stable_charges": [0, -1], "transition_levels": [{"charges": "0/-1", "above_valence_band_eV": 0.03, "below_conduction_band_eV": 1.28, "kind": "shallow acceptor"}], "formation_energy_with_fermi_level_at_valence_band_top_eV": {"0": 0.9, "-1": 0.92}, "formation_energy_with_fermi_level_in_mid_gap_eV": 0.27, "growth_for_these_energies": {"favours_the_defect": "most", "chemical_potentials_from_elements_at_0_K_eV": {"Li": -1.11, "Be": -0.79}, "in_equilibrium_with": ["the phases into which the crystal would decompose, in its place", "solid BeGeAs₂ from the Materials Project", "solid GeAs₂ from the Materials Project", "solid GeAs from the Materials Project", "solid Li₅GeAs₃ from our own calculations"]}}, "ground_state": {"method": "r²SCAN", "program": "our DFT code", "energy_above_hull_meV_per_atom": 9, "magnetic_order": "none"}, "notes_on_the_results": {"notes": ["Aligned by the mean electrostatic potential, HSE06's valence-band top lies 0.19 eV below r²SCAN's, and its conduction-band bottom 0.20 eV above r²SCAN's, whose gap is 0.91 eV with the supercell's settings. Unless it is said below, a deep level stays put while those edges move, so its depth changes by that edge's shift.", "The level (0/−1) is shallow: no deeper state of its hole was found by a search that began in PBEsol, and a hydrogen-like model with a calculated band mass of 0.35 free-electron masses binds it by roughly 0.026 eV.", "At a charge of −1, it has 4 As at 2.39 Å, where Be had 4 As at 2.28 Å.", "These energies put the crystal 9 meV per atom above its competing phases of other formulas, which is within the functional's error, so it is taken as level with them, which narrows the chemical potentials' range or fixes them.", "With the Fermi level less than 0.38 eV below the conduction-band bottom its energy is below zero, so it would form until it had pushed the Fermi level back.", "The remaining notes are on the crystal's structure and ground state.", "At its size, the gap in r²SCAN is typically 20 to 40% too narrow, by our tests, and can be under half the real one."]}, "run_times": {"this_property": ["Our DFT code, r²SCAN single point (8 atoms, 4×4×4 k-mesh): 8 s on 4 vCPUs (AMD EPYC).", "Our DFT code, HSE06 single point with band energies (8 atoms, 5×5×5 k-mesh, bands at 3 k-points): 98 s on 16 vCPUs (AMD EPYC).", "Our DFT code, r²SCAN single point with band energies (8 atoms, 128 k-points, bands at 4 k-points): 11 s on 4 vCPUs (AMD EPYC).", "Our DFT code, r²SCAN DFPT Γ-point phonons, permittivity and Born charges with their ground state (8 atoms, 128 k-points, 432-point k-mesh for the density and further k-points of its own for the field's response): 2.1 min on 16 vCPUs (AMD EPYC).", "pydefect, finite-size charge corrections, 7 runs: 2 to 3 s each on 4 vCPUs (AMD EPYC), summing to 19 s.", "Its runs, timed or not, include those on the perfect crystal, and any on an element, but not those behind its hull of competing phases."]}}